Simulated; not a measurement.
{"formula": "MnF4", "space_group": "P2_1/c", "property": "dielectric response", "method": {"name": "r²SCAN+U+rVV10 (U = 1.7 eV on Mn) finite displacements for the vibrations and the Born charges, by forces and Berry phases, and HSE06 perturbation theory for the electronic permittivity, at 0 K, in its magnetic order", "program": "dft", "known_error": "In our tests of this method on magnetic insulators in which HSE06 gave a value, most of them with a U, the electronic permittivity was typically 5% from the measured one (12 crystals, whose mean errors reached 10%), and the static one typically 7% (15, many measured at room temperature, whose mean errors reached 21%), but no tested crystal was made of layers or chains."}, "notes": ["Perturbation theory here doesn't take r²SCAN with spin, so the electronic permittivity is HSE06's, on the same structure.", "The indices and the reflectance, at normal incidence, hold well below the gap and above the vibrations, and the polarisability is by Clausius and Mossotti's relation. A single permittivity is a mean over directions, and the single index and the reflectance follow from the mean electronic permittivity. The principal indices are listed lowest first, and the birefringence is their spread.", "Tensors have x along a and y in the plane of a and b, and a Born tensor is that of the atom at its site's listed position, with a row for each direction of the field. An element's sites are numbered in the structure's order.", "The listed frequencies are harmonic, at Γ and transverse, with each degenerate set given once. Stability away from Γ wasn't calculated.", "The remaining notes are on the crystal's structure and ground state.", "In our tests on five chlorides and bromides, the gap in r²SCAN with a U was up to 1.5 eV too narrow. We have tested no fluoride, whose gap may be several eV too narrow.", "r²SCAN+U+rVV10 can choose the wrong magnetic order, or give one to a crystal that really has none."], "caution": "The crystal's structure or ground state is in some doubt; see the notes after the results.", "values": {"static_permittivity": 4.76, "electronic_permittivity": 2.71, "ionic_permittivity": 2.06, "refractive_index": 1.65, "principal_refractive_indices": [1.594, 1.637, 1.705], "birefringence": 0.111, "reflectance_below_the_gap": 0.06, "electronic_polarisability_Å3_per_formula_unit": 5.07, "static_permittivity_tensor": [[3.64, 0, -0.41], [0, 4.42, 0], [-0.41, 0, 6.23]], "electronic_permittivity_tensor": [[2.59, 0, -0.13], [0, 2.68, 0], [-0.13, 0, 2.86]], "born_charges_e": [{"site": "Mn", "mean": 3.7, "tensor": [[3.25, 0.28, -0.25], [0.39, 3.55, -0.3], [-0.31, 0.34, 4.28]]}, {"site": "F1", "mean": -1.19, "tensor": [[-0.59, 0.45, -0.42], [0.54, -1.43, 0.97], [-0.53, 1.03, -1.56]]}, {"site": "F2", "mean": -1.03, "tensor": [[-0.89, -0.04, 0.54], [-0.03, -0.56, -0.33], [0.65, -0.22, -1.62]]}, {"site": "F3", "mean": -0.72, "tensor": [[-0.61, 0.38, -0.17], [0.36, -1.0, 0.25], [-0.14, 0.3, -0.54]]}, {"site": "F4", "mean": -0.76, "tensor": [[-1.16, -0.34, 0.3], [-0.3, -0.56, 0.13], [0.34, 0.22, -0.56]]}], "infrared_active_frequencies_cm-1": [88, 126, 132, 150, 150, 181, 196, 232, 241, 272, 289, 293, 303, 305, 325, 366, 372, 424, 458, 514, 525, 583, 590, 732, 747, 749, 758], "permittivity_that_each_adds": [0.01, 0.01, 0.01, 0.11, 0.0, 0.01, 0.08, 0.0, 0.01, 0.05, 0.04, 0.03, 0.03, 0.05, 0.17, 0.1, 0.04, 0.38, 0.01, 0.08, 0.26, 0.16, 0.2, 0.09, 0.01, 0.05, 0.06], "other_optical_frequencies_cm-1": [63, 74, 85, 111, 165, 189, 189, 191, 202, 236, 247, 259, 273, 277, 303, 308, 320, 326, 369, 382, 416, 423, 514, 559, 559, 626, 741, 742, 761, 766], "highest_polar_longitudinal_frequency_cm-1": 802}, "structure": {"cell": {"a": 5.308, "b": 4.704, "c": 9.39, "beta": 93.54}, "sites": [["Mn", "4e", 0.1422, 0.0254, 0.3706], ["F", "4e", 0.0613, 0.207, 0.2003], ["F", "4e", 0.163, 0.6566, 0.0463], ["F", "4e", 0.2988, 0.1838, 0.9391], ["F", "4e", 0.402, 0.6344, 0.8087]], "relaxed_in": "r²SCAN+U+rVV10 (U = 1.7 eV on Mn)", "starting_structure": "a guess, made by putting other elements into another crystal's structure, and relaxing or resizing it with learned potentials"}, "ground_state": {"method": "r²SCAN+U+rVV10", "program": "dft", "energy_above_hull_meV_per_atom": 17, "magnetic_order": "antiferromagnetic"}, "notes_on_the_results": {"notes": ["Light that passes straight through the layers has indices of 1.637 and 1.693, which differ by 0.056.", "For a field straight across the layers the static permittivity is 3.60. Of the 2.06 that the ions add to the mean permittivity, 0.38 comes from the vibration at 424 cm⁻¹ (kinetic energy 82% F and 18% Mn), 0.26 from that at 525 cm⁻¹ (68% F and 32% Mn) and 0.20 from that at 590 cm⁻¹ (87% F and 13% Mn). The lowest vibration that adds 0.1 or more is at 150 cm⁻¹ (91% F), and adds 0.11. The polar vibrations' mean frequency, weighted by what each adds and taken over inverse squares, is 340 cm⁻¹. That leaves out those under 150 cm⁻¹, which together add only 0.03.", "The lowest optical vibration's kinetic energy is 72% F and 28% Mn, and the highest one's 67% F and 33% Mn.", "The structure's symmetry forbids piezoelectricity.", "For comparison, the crystal was relaxed again and calculated wholly in PBEsol, with a U of 3.9 eV on Mn, without dispersion forces. Its volume there is 22.3% larger. Its gap on the k-mesh is then 2.39 eV. That gives a mean electronic permittivity of 2.57 and a static one of 4.25, with the lowest vibration at 35 cm⁻¹. That relaxation, and any run in PBEsol with phonons or Berry phases, count in this record's times, but not in its values.", "The remaining notes are on the crystal's structure and ground state.", "The crystal's relaxation moved far from the starting structure.", "The crystal lies 17 meV per atom above another structure of this formula, one from the Materials Project in space group I4_1/a."]}, "run_times": {"this_property": ["r²SCAN+U+rVV10 finite-difference Γ-point phonons with their ground state (40 atoms, 36 k-points, spin-polarised): 8.6 min on 16 vCPUs (AMD EPYC).", "r²SCAN+U+rVV10 single point with Berry-phase polarisation, 31 runs (40 atoms, 54 k-points, spin-polarised): 16 s to 1.7 min each on 16 vCPUs, summing to 23 min.", "HSE06 single point (40 atoms, 12 k-points, spin-polarised): 68 s on 16 vCPUs (Intel Xeon).", "HSE06 DFPT permittivity and Born charges with their ground state (40 atoms, 12 k-points, further k-points of its own for the field's response, spin-polarised): 9.1 min on 32 vCPUs (Intel Xeon).", "PBEsol+U single point (40 atoms, 24 k-points, spin-polarised): 6 s on 16 vCPUs (AMD EPYC).", "PBEsol+U relaxation, 3 runs (40 atoms, spin-polarised): from 8 s (18 k-points, 2 steps) to 26 s (24 k-points, 13 steps) on 16 vCPUs (AMD EPYC), summing to 54 s.", "PBEsol+U single point with band energies, 2 runs (40 atoms, 72 k-points, spin-polarised): 30 s (bands at 50 k-points) and 36 s (bands at 61 k-points) on 16 vCPUs (AMD EPYC).", "PBEsol+U DFPT Γ-point phonons, permittivity and Born charges with their ground state (40 atoms, 30 k-points, further k-points of its own for the field's response, spin-polarised): 4.5 min on 16 vCPUs (AMD EPYC).", "Together these used 15 vCPU-hours."]}}